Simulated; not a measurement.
{"formula": "La3MgAlS7", "space_group": "P6_3", "property": "second-order optical susceptibility", "method": {"name": "r²SCAN perturbation theory to third order, for the electrons at low frequency with the ions held", "program": "The DFT code for the response for the crystal's structure, with our own scripts for the figures over directions", "known_error": "In our tests on 17 crystals with gaps over 1.5 eV in r²SCAN, a main entry was typically 15% from the one measured with infrared light and at worst 3 times it, in NaNO₂, and small entries were far rougher."}, "notes": ["The response has local fields but no excitons, and keeps r²SCAN's own gap, which is about 2.9 eV on its k-mesh, though a mesh can miss the band edges.", "d is half of χ⁽²⁾, in Voigt's notation with x along a and z along c. Symmetry, and Kleinman's at low frequency, gives the entries that aren't listed, and all change sign in the inverted crystal.", "A powder's d is Kurtz and Perry's root mean square over orientations, which ignores phase matching. The largest d is a size, without its sign.", "Miller's ratio is the powder's d over the cube of the mean linear susceptibility.", "The remaining notes are on the crystal's structure and ground state.", "The gap in r²SCAN is typically 20 to 30% too narrow, by our tests."], "structure": {"cell": {"a": 10.251, "c": 6.116}, "sites": [["La", "6c", 0.1396, 0.376, 0], ["Mg", "2a", 0, 0, 0.2909], ["Al", "2b", "1/3", "2/3", 0.4201], ["S", "2b", "1/3", "2/3", 0.7834], ["S", "6c", 0.0886, 0.234, 0.5473], ["S", "6c", 0.1031, 0.5833, 0.2743]], "relaxed_in": "r²SCAN", "starting_structure": "a calculated one from the Materials Project"}, "values": {"powder_d_pm_per_V": 0.69, "largest_d_with_pump_and_harmonic_polarised_alike_pm_per_V": 1.36, "light_polarised_for_that_d": "along c", "d_pm_per_V": {"d33": -1.36, "d31": -0.24}, "refractive_indices_for_light_polarised": {"across c": 2.46, "along c": 2.426}, "miller_ratio_pm_per_V": 0.006}, "ground_state": {"method": "r²SCAN", "program": "dft", "energy_above_hull_meV_per_atom": 0, "magnetic_order": "none"}, "notes_on_the_results": {"notes": ["The structure was relaxed with older ones."]}, "run_times": {"this_property": ["r²SCAN DFPT Raman tensors and χ⁽²⁾ with their ground state (24 atoms, 12 k-points, further k-points of its own for the field's response): 2.8 min on 16 vCPUs (Intel Xeon)."]}}